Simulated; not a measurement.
{"formula": "Na5MnZr2F15", "space_group": "Cmcm", "property": "orbital make-up of the electronic states", "method": {"name": "r²SCAN+U (U = 1.7 eV on Mn), with Löwdin's projections of the states", "program": "our DFT code", "known_error": "In our tests on eleven compounds of Cr to Ni, VASP's U, which acts on other orbitals than our DFT code's, gave the d states 1 to 9 points more of the valence edge, in one made the lowest empty state another band's, and moved the d states' centre up by up to 0.4 eV and the anion's p down by up to 0.6 in the five where those were compared, while another choice of orbitals often changes a share by 10 to 60% of itself."}, "notes": ["Our DFT code projects the states on free atoms' orbitals, made orthogonal by Löwdin's method, and our own script averages over energy, so counts and shares are approximate.", "A shell's centre is the mean energy of the middle 80% of its filled states, over all its element's atoms, and its marks are the means around their 10% and 90% points. Its count includes its share of the bonds, so a formally empty shell has one too.", "What a shell has below the lowest energy that is counted, as in the 2s bands of N, O and F, is left out, so its count can be short.", "Energies are from the valence-band top, and states are counted down to −12 eV. A shell may have gaps between its marks, so its centre is a mean and needn't be a level. Weight in a distant band can pull a mark far out, and the centre too.", "The U lowers the filled states of the shell that it acts on and raises the empty ones, so these figures depend on its size.", "The shares of the highest filled and the lowest empty state are means over any states that are degenerate with them. Those within 0.3 eV can differ, since a flatter band nearby can outweigh that state.", "The rest of the states lies in shells that aren't named, such as most elements' outer s, or in no orbital, as between the atoms. Most metals' empty p shells aren't projected on, so their neighbours' counts and shares take in part of that weight.", "The remaining notes are on the crystal's structure and ground state.", "In our tests on five chlorides and bromides, the gap in r²SCAN with a U was up to 1.5 eV too narrow. We have tested no fluoride, whose gap may be several eV too narrow.", "r²SCAN+U can choose the wrong magnetic order, or give one to a crystal that really has none."], "values": {"filled_shells": {"Mn 3d": {"electrons_per_atom": 5.1, "centre_eV": -1.77, "lower_mark_eV": -5.2, "upper_mark_eV": -0.2}, "Zr 4d": {"electrons_per_atom": 1.5, "centre_eV": -5.55, "lower_mark_eV": -6.0, "upper_mark_eV": -4.7}, "F 2p": {"electrons_per_atom": 5.7, "centre_eV": -4.34, "lower_mark_eV": -5.7, "upper_mark_eV": -3.2}}, "shares_within_0.3_eV_of_the_valence_band_top_percent": {"Mn 3d": 70, "F 2p": 27, "Zr 4d": 1, "the rest": 3}, "shares_within_0.3_eV_of_the_conduction_band_bottom_percent": {"Zr 4d": 81, "F 2p": 14, "Mn 3d": 1, "the rest": 4}, "shares_of_the_highest_filled_state_percent": {"Mn 3d": 69, "F 2p": 28, "the rest": 3}, "shares_of_the_lowest_empty_state_percent": {"Zr 4d": 80, "F 2p": 13, "Mn 3d": 1, "the rest": 6}}, "structure": {"cell": {"a": 21.013, "b": 7.667, "c": 7.437}, "sites": [["Na", "4a", 0, 0, 0], ["Na", "8e", 0.2601, 0, 0], ["Na", "8g", 0.1231, 0.2542, 0.25], ["Mn", "4b", 0, 0.5, 0], ["Zr", "8g", 0.1355, 0.7823, 0.25], ["F", "4c", 0, 0.388, 0.25], ["F", "8g", 0.0724, 0.9938, 0.25], ["F", "8g", 0.1614, 0.5241, 0.25], ["F", "8g", 0.1951, 0.9919, 0.25], ["F", "16h", 0.0659, 0.2944, 0.5624], ["F", "16h", 0.1841, 0.2386, 0.5132]], "relaxed_in": "r²SCAN+U (U = 1.7 eV on Mn)", "starting_structure": "a measured one from the Crystallography Open Database"}, "ground_state": {"method": "r²SCAN+U", "program": "our DFT code", "energy_above_hull_meV_per_atom": 5, "magnetic_order": "antiferromagnetic"}, "run_times": {"this_property": ["Our DFT code, r²SCAN+U single point with density of states (46 atoms, 4×4×4 k-mesh, 8×8×8 k-mesh for the density of states, spin-polarised): 5.6 min on 16 vCPUs (AMD EPYC)."]}}